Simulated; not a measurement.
{"formula": "Yb2Te5O13", "space_group": "P-1", "property": "band gap", "method": {"name": "HSE06, without phonons or spin–orbit coupling", "program": "dft", "known_error": "In our tests HSE06 gave no result for about one crystal in 500."}, "notes": ["The remaining notes are on the crystal's structure and ground state.", "r²SCAN binds trivalent Yb too weakly, by about 0.6 eV for each Yb atom beyond its usual error, and divalent YbCl₂ by 0.4, in our tests against measurement. It also puts Yb's filled 4f levels too high, which narrows the gap of a compound of divalent Yb or closes it.", "Beside the open 4f shell of trivalent Ce, Eu or Yb, the gap in r²SCAN+rVV10 usually opens at the 4f levels, and was 4 to 8 times too narrow in our tests on five oxides.", "r²SCAN+rVV10 can choose the wrong magnetic order, or give one to a crystal that really has none."], "caution": "The crystal's structure or ground state is in some doubt; see the notes after the results.", "structure": {"cell": {"a": 6.854, "b": 8.581, "c": 10.42, "alpha": 88.43, "beta": 86.63, "gamma": 74.73}, "sites": [["Yb", "2i", 0.0005, 0.2603, 0.2614], ["Yb", "2i", 0.4486, 0.4709, 0.3195], ["Te", "2i", 0.1271, 0.3494, 0.6047], ["Te", "2i", 0.1573, 0.804, 0.1348], ["Te", "2i", 0.2728, 0.396, 0.9811], ["Te", "2i", 0.2912, 0.8804, 0.4706], ["Te", "2i", 0.4362, 0.905, 0.8027], ["O", "2i", 0.0426, 0.3515, 0.0648], ["O", "2i", 0.0578, 0.8215, 0.5362], ["O", "2i", 0.0626, 0.2696, 0.7802], ["O", "2i", 0.0624, 0.0162, 0.1915], ["O", "2i", 0.1272, 0.4924, 0.3981], ["O", "2i", 0.2337, 0.4995, 0.6845], ["O", "2i", 0.3137, 0.7351, 0.7905], ["O", "2i", 0.3275, 0.2241, 0.2782], ["O", "2i", 0.3367, 0.7391, 0.2678], ["O", "2i", 0.3369, 0.5132, 0.1154], ["O", "2i", 0.3448, 0.9847, 0.6228], ["O", "2i", 0.4588, 0.1921, 0.0171], ["O", "2i", 0.4676, 0.6724, 0.4981]], "relaxed_in": "r²SCAN+rVV10", "starting_structure": "a measured one from the Crystallography Open Database"}, "values": {"band_gap_eV": null}, "ground_state": {"method": "r²SCAN+rVV10", "program": "dft", "energy_above_hull_meV_per_atom": 1, "band_gap_eV": 0.6, "band_gap_with_spin_orbit_eV": 0.52, "magnetic_order": "antiferromagnetic", "kind_of_order_is_decided_in_this_method": false}, "notes_on_the_results": {"notes": ["HSE06 gave no result. The electrons did not reach self-consistency.", "The remaining notes are on the crystal's structure and ground state.", "The magnetic order is undecided, since the lowest states are too close to rank with confidence.", "The ground state's band edges weren't searched for again with spin–orbit coupling, so its gap with that may be too wide."]}, "run_times": {"this_property": ["HSE06 single point with band energies, with its SCF unconverged, 2 runs (40 atoms, 12 k-points, bands at 7 k-points, spin-polarised): 3.0 to 5.1 min each on 32 vCPUs (AMD EPYC)."]}}